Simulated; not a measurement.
{"formula": "Ca3Ce2NpN6", "space_group": "C2/m", "property": "band gap", "method": {"name": "HSE06, without phonons or spin–orbit coupling", "program": "dft", "known_error": "We have no test on such magnets, and in our tests on four magnetic dioxides of actinides HSE06 missed the measured gap by 0.3 eV on average."}, "notes": ["The least direct gap is taken within one spin.", "HSE06's band edges were sought on its k-mesh, at points where the ground state's bands lie at or near their edges, and where its own levels pointed to a narrower gap. So a place that symmetry doesn't fix is usually taken from those bands, and is only rough.", "Spin–orbit coupling, which is left out, splits a partly filled f shell, and may change this gap markedly.", "Coordinates of k are in the reciprocal axes of the conventional cell.", "The remaining notes are on the crystal's structure and ground state.", "A partly filled 5f shell has several states in r²SCAN, and a calculation can end in one that is up to 0.1 eV per atom above the lowest, with another gap and another ranking of the magnetic orders.", "The ground state's moments on neptunium are the spins alone, without the orbital moments that spin–orbit coupling brings. The real moments on neptunium, and their order, may be quite different, or they may vanish.", "r²SCAN puts the filled 5f levels of neptunium too high and the empty ones too low, so the real gap may be much wider than r²SCAN's.", "r²SCAN can choose the wrong magnetic order, or give one to a crystal that really has none."], "caution": "The crystal's structure or ground state is in some doubt; see the notes after the results.", "structure": {"cell": {"a": 6.155, "b": 10.661, "c": 6.053, "beta": 109.81}, "sites": [["Ca", "2a", 0, 0, 0], ["Ca", "4g", 0, 0.3334, 0], ["Ce", "4h", 0, 0.1667, 0.5], ["Np", "2d", 0, 0.5, 0.5], ["N", "4i", 0.2455, 0, 0.7202], ["N", "8j", 0.2378, 0.336, 0.7212]], "relaxed_in": "r²SCAN", "starting_structure": "a calculated one from the Alexandria database"}, "values": {"band_gap_eV": 1.61, "gap_type": "indirect, but nearly direct", "valence_top_at": "near k = (0.67, 0, −0.54)", "conduction_bottom_at": "zone-boundary point k = (0, 1, 0)", "least_direct_gap_eV": 1.62, "least_direct_gap_at": "zone-boundary point k = (0.5, 0.5, −0.5)", "band_gap_with_spin_orbit_eV": null}, "ground_state": {"method": "r²SCAN", "program": "dft", "energy_above_hull_meV_per_atom": 0, "band_gap_eV": 0.52, "band_gap_with_spin_orbit_eV": 0.44, "magnetic_order": "ferromagnetic", "kind_of_order_is_decided_in_this_method": false}, "notes_on_the_results": {"notes": ["Both edges belong to the majority spin.", "HSE06 was started in more than one way, since it can stay in whichever state of an open shell it begins with.", "The run that is given began from a filling of the orbitals that a search in PBEsol+U had found, with a U on the d or f orbitals in its semilocal first stage alone.", "It ends 2.0 meV per atom below the state that HSE06 reaches from r²SCAN's moments alone, on the same structure.", "HSE06 with spin–orbit coupling isn't set up here for magnets. The change that the coupling makes in r²SCAN would leave a gap of 1.52 eV, but what it does to this partly filled shell there needn't hold in HSE06.", "The remaining notes are on the crystal's structure and ground state.", "The magnetic order is undecided, since the lowest states are too close to rank with confidence."]}, "run_times": {"this_property": ["HSE06 single point with band energies, 2 runs (12 atoms, 36 k-points, bands at 6 k-points, spin-polarised): 4.6 to 5.6 min each on 16 vCPUs (Intel Xeon).", "PBEsol+U single point, 2 runs (12 atoms, 18 k-points, spin-polarised): 18 to 21 s each on 4 vCPUs (Intel Xeon).", "PBEsol+U search for the lowest filling of the orbitals (12 atoms, 18 k-points, spin-polarised, light settings): 85 s on 4 vCPUs (Intel Xeon).", "Together these used 2.8 vCPU-hours."]}}